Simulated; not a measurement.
{"formula": "Ti5NbSn3", "space_group": "P6_3/mcm", "property": "Bader charges", "method": {"name": "r²SCAN, with Bader's analysis of the density", "program": "our DFT code", "known_error": "In our tests on over 100 crystals, our DFT code's and VASP's mean charges of an element differed by 0.01 e in the median, and by about 0.3 e at most, in perchlorates, where our DFT code's match a calculation with all the electrons."}, "notes": ["Sites are numbered by element in the order of the structure's list, and are given only where an element's atoms differ by 0.05 e or more.", "A Bader charge is not an oxidation state: in a salt it's usually smaller, and in an alloy it also counts how the atoms share the space.", "Our own script averages the atoms' charges, and gives any maximum of the density on a bond between two like atoms of a non-metal or metalloid to those atoms.", "Electrons between the atoms, as in an electride, count as an atom's unless the density has a maximum there.", "The values leave out spin–orbit coupling.", "The remaining notes are on the crystal's structure and ground state.", "r²SCAN can give a metal moments that are too large, or that the real one lacks, and can choose the wrong order."], "caution": "The crystal's structure or ground state is in some doubt; see the notes after the results.", "values": {"mean_charges_e": {"Ti": 0.84, "Nb": 0.19, "Sn": -1.47}, "charges_of_unlike_sites_e": {"Ti1": 0.77, "Ti2": 0.89}, "mean_basin_volumes_Å3": {"Ti": 13.2, "Nb": 18.7, "Sn": 26.7}}, "structure": {"cell": {"a": 8.23, "c": 5.627}, "sites": [["Ti", "4d", "1/3", "2/3", 0], ["Ti", "6g", 0.3307, 0, 0.25], ["Nb", "2b", 0, 0, 0], ["Sn", "6g", 0.6637, 0, 0.25]], "relaxed_in": "r²SCAN", "starting_structure": "a calculated one from the Alexandria database"}, "ground_state": {"method": "r²SCAN", "program": "our DFT code", "energy_above_hull_meV_per_atom": 26, "magnetic_order": "antiferromagnetic"}, "notes_on_the_results": {"notes": ["The remaining notes are on the crystal's structure and ground state.", "In its magnetic order, a distortion shifts atoms by up to 0.02 Å, which is averaged out in the structure that is given."]}, "run_times": {"this_property": ["Our DFT code, r²SCAN single point with Bader charges (36 atoms, 180 k-points, spin-polarised): 5.2 min on 16 vCPUs (Intel Xeon)."]}}